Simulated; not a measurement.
{"formula": "Sr2SnS3F2", "space_group": "Pnma", "property": "relaxed structure and ground state", "method": {"name": "rev-vdW-DF2", "program": "VASP 6.6.1", "in_general": "The crystal is relaxed with density functional theory in VASP, a plane-wave PAW code, using rev-vdW-DF2, a nonlocal van der Waals functional, with spin. DFT starts from a learned potential's guess (PET-MAD or PET-OMat) where that lies near the starting structure, and from the starting structure too where the guess goes far. A few collinear magnetic orders are tried wherever a moment survives, and the relaxation keeps the starting symmetry unless such an order lowers it. All this is at 0 K, for perfectly ordered crystals, without zero-point energy, spin–orbit coupling or a Hubbard U. VASP gives the energies, forces and stresses, and our own optimiser moves the atoms and the cell, with the stress corrected for the finite cutoff."}, "values": {"volume_Å3_per_atom": 20.83, "density_g_per_cm3": 4.27, "formation_energy_eV_per_atom": -2.307, "band_gap_eV": 1.92, "least_direct_gap_eV": 1.92, "magnetic_order": "none"}, "structure": {"cell": {"a": 5.937, "b": 18.949, "c": 5.924}, "sites": [["Sr", "8d", 0.2466, 0.0739, -0.0029], ["Sn", "4c", 0.3445, 0.25, 0.5698], ["S", "4c", 0.2576, 0.25, -0.0174], ["S", "8d", 0.2574, 0.6317, -0.0124], ["F", "8d", 0.0008, 0.4996, 0.2526]], "relaxed_in": "rev-vdW-DF2", "starting_structure": "a measured one from the Crystallography Open Database", "before_relaxation": {"space_group": "Pnma", "cell": {"a": 5.936, "b": 18.842, "c": 5.949}, "sites": [["Sr", "8d", 0.247, 0.0736, 0.002], ["Sn", "4c", 0.335, 0.25, 0.553], ["S", "4c", 0.245, 0.25, 0.001], ["S", "8d", 0.246, 0.6338, 0.006], ["F", "8d", 0.027, 0.503, 0.232]]}}, "measured": ["Measured at an unlisted temperature: a = 5.936 Å, b = 18.842 Å and c = 5.949 Å (Inorganic Chemistry 45, 917, 2006; COD 4343867). The relaxed volume is 0.2% larger. In the measured cell, the relaxed fractional coordinates put every atom within 0.21 Å of its measured place."], "notes_on_the_results": {"notes": ["Relaxed Sr₂SnS₃F₂: space group Pnma, 32 atoms in the primitive cell, 20.83 Å³ per atom, 4.27 g/cm³", "Neighbours: Sr has 4 F (3 at 2.52 and 1 at 2.53 Å) and 5 S at 3.11 to 3.34 Å [1 more S at 3.90 Å]. Sn has 4 S (2 at 2.37, 1 at 2.47 and 1 at 2.50 Å) [SnS₄, with angles of 99, 103, 109 and 142°]. S1 has 2 Sn at 2.47 and 2.50 Å (95° apart) and 2 Sr at 3.34 Å. S2 has 1 Sn at 2.37 Å and 4 Sr at 3.11 to 3.21 Å. F has 4 Sr (3 at 2.52 and 1 at 2.53 Å). The shortest Sn–Sn distance is 3.66 Å.", "DFT ends in this structure both from the starting structure and from a learned potential's guess.", "Formation energy: −2.307 eV per atom, from fcc Sr (space group Fm-3m), grey Sn (space group Fd-3m), orthorhombic S₈ (space group Fddd) and F₂ molecules.", "Magnetism: no moments survive from a start with parallel spins.", "Band gap (rev-vdW-DF2): 1.92 eV, direct, at Γ."]}, "run_times": {"this_calculation": ["The learned potential PET-MAD, first guess at the structure, which DFT may not use (32 atoms): 13 s on 4 vCPUs (Intel Xeon).", "VASP, rev-vdW-DF2 single point, 3 runs (32 atoms): from 3.5 min (9 k-points, spin-polarised, light settings) to 7.8 min (32 k-points) on 32 vCPUs (AMD EPYC), summing to 15 min.", "The learned potential PET-OMat, finite-difference Hessian to precondition DFT's relaxation, 2 runs (32 atoms): 12 s each on 4 vCPUs.", "VASP, rev-vdW-DF2 relaxation, 2 runs (32 atoms, 9 k-points): 6.4 min (4 steps) and 12 min (10 steps) on 32 vCPUs (AMD EPYC).", "VASP, rev-vdW-DF2 single point with band energies (32 atoms, 16 k-points, bands at 52 k-points): 12 min on 32 vCPUs (Intel Xeon).", "Together these used 24 vCPU-hours."]}}